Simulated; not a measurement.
{"formula": "SrAg2GeF8", "space_group": "P2/m", "property": "surface energy and band edges", "of": {"face": "(0 0 1)", "termination": "half a plane of Ag, with F at 1.44 Å beneath it as cut"}, "method": {"name": "r²SCAN on a slab, with HSE06 for the band edges that are marked so", "program": "dft", "known_error": "In our tests on ten faces, ionisation energies were on average 0.4 eV off in HSE06 and 0.8 in r²SCAN, and up to 1.1 and 1.7 too low (MgO), and seven faces' affinities 0.3 and 0.4 eV off on average, and up to 0.9 and 1.2; the surface energy is untested."}, "notes": ["The cut leaves half of one plane on each side, and a face that ends in a whole plane can have very different values.", "The cut breaks 19.0 Ag–F (2.36 to 2.57 Å) bonds per nm², for the two new faces together.", "The slab is bare and stoichiometric. A learned potential (PET-OMat) chose its cut and starting positions, from which r²SCAN relaxed it, with its middle held. A reconstruction may have been missed.", "The remaining notes are on the crystal's structure and ground state.", "r²SCAN puts Cu's and Ag's filled d levels too high, so such a compound's gap is typically 1 to 2 eV too narrow, and can close."], "caution": "Some of these results are doubtful; see the notes after them.", "structure": {"cell": {"a": 4.37, "b": 7.218, "c": 5.602, "beta": 96.47}, "sites": [["Ag", "2i", 0, 0.2575, 0], ["Sr", "1g", 0.5, 0, 0.5], ["Ge", "1h", 0.5, 0.5, 0.5], ["F", "2m", -0.0013, 0, 0.2587], ["F", "2n", 0.1477, 0.5, 0.3045], ["F", "4o", 0.3754, 0.3146, 0.6866]], "relaxed_in": "r²SCAN", "starting_structure": "a calculated one from the Alexandria database", "slab": {"atoms": 72, "thickness_A": 16.7, "surface_cell": {"a": 8.44, "b": 8.44, "gamma": 62.4}}}, "values": {"surface_energy_J_per_m2": 0.46, "ionisation_energy_eV": 5.19, "electron_affinity_eV": 3.0, "ionisation_energy_hse06_eV": 6.2, "electron_affinity_hse06_eV": 2.5, "gap_at_face_eV": 2.19, "tensile_surface_stress_averaged_over_directions_N_per_m": -0.6, "outer_atoms_move_out_from_slab_middle_A": {"Ag": -0.47}}, "ground_state": {"method": "r²SCAN", "program": "dft", "energy_above_hull_meV_per_atom": 69, "magnetic_order": "none"}, "notes_on_the_results": {"notes": ["Relaxing moves F atoms by up to 1.2 Å, so the values are of a face that has rearranged, and may no longer end as it was cut.", "The surface energy isn't converged with thickness: a thinner slab gives 0.52 J/m².", "Relaxed in a learned potential, the crystal itself gains a little by distorting, which may have lowered this surface energy by up to 0.03 J/m².", "The surface stress isn't converged with thickness: a thinner slab gives -0.8 N/m.", "Another cut of this face gives 0.51 J/m², as the mean of its two sides."]}, "run_times": {"this_property": ["The learned potential PET-OMat, first guess at the structure, which DFT may not use (12 atoms): 17 s on 4 vCPUs (Intel Xeon).", "The learned potential PET-OMat, screening and relaxations of candidate slabs, 4 runs (at most 128 atoms): from 2.1 min (1 face) to 9.3 min (14 faces) on 16 vCPUs, summing to 18 min.", "r²SCAN relaxation in a fixed cell, 8 runs (cell with vacuum): from 21 s (24 atoms, 12 k-points, 9 steps) to 3.1 min (120 atoms, 4 k-points, 14 steps) on 16 vCPUs (AMD EPYC), summing to 7.8 min.", "r²SCAN single point, 8 runs (cell with vacuum): from 12 s (48 atoms, 9 k-points) to 58 s (120 atoms, 6 k-points) on 16 vCPUs, summing to 3.3 min.", "r²SCAN single point, 8 runs: from 8 s (12 atoms, 72 k-points) to 35 s (24 atoms, 15 k-points, cell with vacuum) on 4 vCPUs (AMD EPYC), summing to 2.6 min.", "r²SCAN single point with band energies, 4 runs (cell with vacuum): from 36 s (36 atoms, 15 k-points, bands at 26 k-points) to 2.8 min (120 atoms, 6 k-points, bands at 17 k-points) on 16 vCPUs (AMD EPYC), summing to 5.1 min.", "r²SCAN single point with band energies, 2 runs (12 atoms, bands at 1 k-point): 10 s (48 k-points) and 10 s (40 k-points) on 4 vCPUs (AMD EPYC).", "HSE06 single point, 4 runs: from 10 s (12 atoms, 48 k-points) to 63 s (48 atoms, 4 k-points, cell with vacuum) on 16 vCPUs (AMD EPYC), summing to 2.5 min.", "Together these used 9.9 vCPU-hours.", "These runs were for 4 cuts of its faces together."]}}